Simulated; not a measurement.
{"formula": "SrAgP", "space_group": "P6_3/mmc", "property": "point defect", "of": {"defect": "interstitial Ag"}, "method": {"name": "DD-RSH-CAM supercell at one k-point, with the atoms held where r²SCAN left them after a search in PBEsol, and corrected for its size", "program": "VASP 6.6.1, with our DFT code for the band gap and the permittivities, our DFT code for the step to the valence-band top, and pydefect 0.10.1 for the correction", "known_error": "This sort of defect wasn't checked systematically, but donors' levels deeper than 0.1 eV were 0.4 eV from measured ones on average, and anion vacancies' 0.2 eV. Any check of this hybrid's levels against measurement, here or in the notes, used r²SCAN's step from the supercell's highest filled level to the valence-band top. None was repeated with the hybrid's own step, which is used here. That step is calculated in our DFT code, and is taken to be the same in VASP."}, "notes": ["Charges from +3 to −3 were calculated, in a supercell of 48 atoms whose images lie 11.3 Å apart. There, at one mean-value k-point, away from Γ, VASP relaxed 13 defect structures with PBEsol, and then, with r²SCAN, the best at each charge that the defect held. A relaxation stops, often at its first step in the second functional, once it is predicted to gain under 4 meV more in the first or 8 meV in the second, and that gain is counted. One that runs out of steps may have up to 50 meV left. The size correction (after Kumagai and Oba) uses a static permittivity of 20 to 24 by axis.", "Where Ag has a partly filled d or f shell, its levels are less sure, since its structures and spins come from semilocal functionals, and a hybrid too can misplace such a shell.", "Each charge's spin was chosen at a k-point that splits degenerate levels, and in PBEsol unless another came close there, so a higher one may be the true one. Only its likeliest places were calculated, so a lower one may have been missed. Only the nearest neighbours are listed, so longer bonds may be left out."], "caution": "Some of these results are doubtful; see the notes after them.", "structure": {"cell": {"a": 4.407, "c": 8.321}, "sites": [["Sr", "2a", 0, 0, 0], ["Ag", "2c", "1/3", "2/3", 0.25], ["P", "2d", "1/3", "2/3", 0.75]], "relaxed_in": "r²SCAN", "starting_structure": "a measured one from the Crystallography Open Database"}, "values": {"host_band_gap_eV": 0.85, "stable_charges": [1, 0, -1], "transition_levels": [{"charges": "+1/0", "above_valence_band_eV": 0.27, "below_conduction_band_eV": 0.58}, {"charges": "0/-1", "above_valence_band_eV": 0.29, "below_conduction_band_eV": 0.56}]}, "ground_state": {"method": "r²SCAN", "program": "our DFT code", "energy_above_hull_meV_per_atom": 0, "magnetic_order": "none"}, "notes_on_the_results": {"notes": ["VASP then ran DD-RSH-CAM on four of the defect's structures and on the perfect cell, with the atoms held. Those are the states that were stable in r²SCAN or might become so, with any other spin that lay lowest in PBEsol but that neither of the two could hold, and the hybrid hasn't tested any other charge. The valence-band top is the perfect cell's highest level, moved by DD-RSH-CAM's own step from its k-point to the true top, and the gap of 0.8 eV is DD-RSH-CAM's by our DFT code. The step from the perfect cell's highest filled level to the valence-band top is 0.59 eV, by two DD-RSH-CAM runs in our DFT code on r²SCAN's structures: the perfect supercell at its one k-point, and the crystal's own cell on a k-mesh. Having only one k-point shifts that level, usually downwards through the exact exchange, and counting the step from it cancels that error. DD-RSH-CAM's share of exact exchange falls from 100% at short range to 9% at long range, which is the inverse of the crystal's electronic permittivity, and is half way between at 0.4 Å.", "As the Fermi level rises through the gap, the defect's charge goes from +1 to 0, then −1. (+1/0) lies 0.27 eV above the valence-band top and 0.58 eV below the conduction-band bottom. (0/−1) lies 0.29 eV above the valence-band top and 0.56 eV below the conduction-band bottom.", "Counting from the valence-band top, the study from r²SCAN's energies, in HSE06's gap of 0.9 eV, has (+1/−1) at 0.30 eV. That puts (+1/−1) 0.59 eV below HSE06's conduction-band bottom.", "At a charge of +1, it has 2 P at 2.38 to 2.60 Å, 2 Ag at 2.62 to 2.72 Å and 2 Sr at 2.79 Å. At a charge of 0, with one unpaired electron and 45% of the atoms' spin on two Ag, it has 1 P at 2.33 Å and 1 Ag at 2.67 Å, and one P atom has moved 1.0 Å away from it. At a charge of −1, it has 1 P at 2.35 Å and 4 Ag at 2.69 to 2.85 Å, and one P atom has moved 1.2 Å away from it.", "The charge 0 is stable by only 0.01 eV, which is within this method's error, so it may not be stable at all.", "The remaining notes are on the crystal's structure and ground state.", "At its size, the gap in r²SCAN is typically 20 to 40% too narrow, by our tests, and can be under half the real one."]}, "run_times": {"this_property": ["Our DFT code, r²SCAN DFPT permittivity and Born charges with their ground state (6 atoms, 405 k-points, further k-points of its own for the field's response): 79 s on 4 vCPUs (Intel Xeon Platinum 8488C).", "Our DFT code, RPA@r²SCAN dielectric matrix at one q-point with its ground state (6 atoms, 4 k-points, 1,256 empty bands, 150 eV screening cutoff): 8 s on 16 vCPUs (AMD EPYC).", "Our DFT code, DD-RSH-CAM single point (6 atoms, 144 k-points): 25 s on 16 vCPUs (AMD EPYC).", "Our DFT code, DD-RSH-CAM's screened stand-in single point with band energies (6 atoms, 144 k-points, bands at 1 k-point): 34 s on 16 vCPUs (AMD EPYC).", "Our DFT code, r²SCAN single point (6 atoms, 75 k-points): 5 s on 4 vCPUs (AMD EPYC).", "Our DFT code, HSE06 single point with band energies (6 atoms, 144 k-points, bands at 1 k-point): 20 s on 16 vCPUs (AMD EPYC).", "Our DFT code, r²SCAN single point with band energies (6 atoms, 196 k-points, bands at 4 k-points): 8 s on 4 vCPUs (AMD EPYC).", "Our DFT code, r²SCAN DFPT Γ-point phonons, permittivity and Born charges with their ground state (6 atoms, 405 k-points, further k-points of its own for the field's response): 49 s on 16 vCPUs (AMD EPYC).", "pydefect, finite-size charge corrections, 18 runs: 2 to 3 s each on 4 vCPUs (AMD EPYC), summing to 38 s.", "Our DFT code, DD-RSH-CAM single point of the perfect supercell for the step to the valence-band top (48 atoms, 1 k-point): 51 s on 16 vCPUs (Intel Xeon).", "Our DFT code, DD-RSH-CAM single point with band edges for the step to the valence-band top (6 atoms, 147 k-points): 28 s on 16 vCPUs (Intel Xeon).", "Its runs, timed or not, include those on the perfect crystal, and the semilocal search for the defect's structures."]}}